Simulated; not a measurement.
{"formula": "Ca2CuWO6", "space_group": "P2_1/c", "property": "magnetic ground state among collinear orders", "method": {"name": "r²SCAN+U (U = 3 eV on Cu and 3 eV on W)", "program": "dft", "known_error": "It can choose the wrong order, or give one to a crystal that really has none, and on three antiferromagnets of divalent Cu in our tests, r²SCAN with a U made the strongest coupling 1.3 to 1.9 times the measured one. Its competing phases and elements may have used one too. Put on one zero, their energies agreed within 0.13 meV per atom in nine of ten, but about one magnetic run in fifty ended in another state."}, "notes": ["The moments are spins alone, and a site's is that within a sphere whose radius is about 0.4 of its atom's shortest bond.", "A label such as O3 counts that element's sites, in the structure's order.", "The values with spin–orbit coupling rest on a further run, with no atom moved and the spins started along c. All the others leave it out.", "In our tests on ten oxides and oxychlorides of divalent Cu, the gap in r²SCAN with a U missed measured ones by 0.4 eV on average, and was from 1.0 too narrow to 0.4 too wide."], "caution": "Some of these results are doubtful; see the notes after them.", "values": {"magnetic_order": "antiferromagnetic", "kind_of_order_is_decided_in_this_method": true, "net_moment_μB_per_formula_unit": 0.0, "site_moments_μB": {"Cu": [0.73, -0.73], "O3": [0.05, -0.05]}, "with_spin_orbit": {"sizes_of_spin_moments_μB": {"Cu": 0.73}}, "without_it_on_the_same_k_points": {"sizes_of_spin_moments_μB": {"Cu": 0.73}}, "list_of_orders": [{"order": "the ground state's order (spins opposed in half of the Cu–Cu pairs at 5.43 Å, all at 5.47 Å, none at 5.70 Å and all at 7.44 Å)", "energy_meV_per_magnetic_atom": -6.3}, {"order": "spins opposed in half of the Cu–Cu pairs at 5.43 Å, none at 5.47 Å, all at 5.70 Å and all at 7.44 Å", "energy_meV_per_magnetic_atom": -5.9}, {"order": "spins opposed in half of the Cu–Cu pairs at 5.43 Å, all at 5.47 Å, all at 5.70 Å and all at 7.44 Å", "energy_meV_per_magnetic_atom": -5.5}, {"order": "spins opposed in half of the Cu–Cu pairs at 5.43 Å, none at 5.47 Å, none at 5.70 Å and all at 7.44 Å", "energy_meV_per_magnetic_atom": -5.0}, {"order": "spins opposed in all of the Cu–Cu pairs at 5.43 Å, none at 5.47 Å, none at 5.70 Å and none at 7.44 Å", "energy_meV_per_magnetic_atom": -0.6}, {"order": "parallel spins", "energy_meV_per_magnetic_atom": 0}]}, "structure": {"cell": {"a": 5.474, "b": 5.702, "c": 9.236, "beta": 126.3}, "sites": [["Ca", "4e", 0.2395, 0.0595, 0.7487], ["Cu", "2a", 0, 0, 0], ["W", "2d", 0.5, 0, 0.5], ["O", "4e", 0.1671, 0.1805, 0.4548], ["O", "4e", 0.2727, 0.718, 0.4499], ["O", "4e", 0.3409, 0.0312, 0.2499]], "relaxed_in": "r²SCAN+U (U = 3 eV on Cu and 3 eV on W)", "starting_structure": "a calculated one from the Alexandria database"}, "ground_state": {"method": "r²SCAN+U", "program": "dft", "energy_above_hull_meV_per_atom": 40}, "notes_on_the_results": {"notes": ["By their coarse meshes of k-points, the list's energies can be several meV off.", "Spins are opposed in half of the Cu–Cu pairs at 5.43 Å and in all at 5.47 Å. The spins form alternating (1 0 −2) layers, 4.4 Å apart.", "This is the lowest state found from 11 collinear starts. The list's distances and energies, per Cu, are from rougher runs with fewer k-points, on the structure relaxed from parallel spins. With the full k-points, and relaxed only where that promised a gain, this state lies 6.2 meV per Cu below parallel spins. Relaxing this order promised next to no gain, so its structure is the one to which the parallel start relaxed. The list leaves out further states, from −1.4 up.", "The electrons with a U may settle in several states, and this is the lowest that a search found in this cell."]}}